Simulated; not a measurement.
{"formula": "AcBiPa2O8", "space_group": "Pmmm", "property": "effective masses", "method": {"name": "r²SCAN without spin–orbit coupling or phonons, as the bare bands' conductivity masses, averaged over each edge's carriers at 300 K", "program": "The DFT code and BoltzTraP2 26.3.1", "known_error": "We have no test on f bands, whose masses depend strongly on the functional."}, "notes": ["A carrier's mass is the harmonic mean over directions.", "The distance to the next band is the least at one k-point, among the states within 0.1 eV of the edge.", "In reality an actinide's 5f bands are much changed by spin–orbit coupling and by correlation, which are left out, so the figures for any edge that is made of them are only a rough guide.", "Coordinates of k are in the reciprocal axes of the conventional cell.", "The remaining notes are on the crystal's structure and ground state.", "Few compounds of Pa have been made, so a missing competing phase is likelier than usual.", "Where empty 5f levels set the gap, that in r²SCAN can be far narrower than a hybrid functional's, and we haven't tested it against measurement."], "structure": {"cell": {"a": 3.882, "b": 5.687, "c": 7.724}, "sites": [["Bi", "1a", 0, 0, 0], ["Ac", "1c", 0, 0, 0.5], ["Pa", "2t", 0.5, 0.5, 0.2468], ["O", "2o", 0.5, 0.2696, 0], ["O", "2p", 0.5, 0.2805, 0.5], ["O", "4u", 0, 0.2759, 0.2431]], "relaxed_in": "r²SCAN", "starting_structure": "a calculated one from the Alexandria database"}, "values": {"electron_mass_mₑ": 1.5, "electron_masses_by_direction_mₑ": {"along b": 1.3, "along a": 1.5, "along c": 1.5}, "electron_density_of_states_mass_mₑ": 1.4, "effective_density_of_conduction_states_at_300_K_per_cm3": 4.4e+19, "conduction_bottom_at": "zone-boundary point k = (0.5, 0.5, 0)", "distance_to_the_next_conduction_band_eV": 0.29, "hole_mass_mₑ": 0.89, "hole_masses_by_direction_mₑ": {"along b": 0.55, "along a": 1.2, "along c": 1.4}, "hole_density_of_states_mass_mₑ": 0.95, "effective_density_of_valence_states_at_300_K_per_cm3": 2.3e+19, "valence_top_at": "zone-boundary point k = (0.5, 0.5, 0.5)", "distance_to_the_next_valence_band_eV": 0.73}, "ground_state": {"method": "r²SCAN", "program": "dft", "energy_above_hull_meV_per_atom": 47, "magnetic_order": "none"}, "run_times": {"this_property": ["r²SCAN single point with band energies (12 atoms, 48 k-points, bands at 69 k-points): 39 s on 4 vCPUs (Intel Xeon).", "r²SCAN single point with band energies, 4 runs (12 atoms, 48 k-points): from 8 s (bands at 220 k-points) to 21 s (bands at 320 k-points) on 16 vCPUs, summing to 68 s.", "BoltzTraP2, band interpolation and Boltzmann transport (12 atoms, 5 bands, 501 irreducible k-points): 7 s on 4 vCPUs (AMD EPYC).", "Together these used 21 vCPU-minutes."]}}